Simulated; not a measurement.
{"formula": "NaLiS", "space_group": "P4/nmm", "property": "Seebeck coefficient against doping and temperature", "of": {"carriers": "holes"}, "method": {"name": "Boltzmann equation at a constant relaxation time, on r²SCAN's bands with spin–orbit coupling", "program": "The DFT code and BoltzTraP2 26.3.1", "known_error": "In our only tests with gaps over 1 eV in r²SCAN, on three oxides and TiCoSb, whose gaps reach 2.2 eV, it fell short of all 14 measured coefficients, typically by a third."}, "notes": ["BoltzTraP2 interpolated the bands from 247 k-points that symmetry leaves distinct, and misses further points near the edges by about 1 meV.", "Each mass is that of one parabolic band with as many holes and the same conductivity or Seebeck coefficient.", "The values without an axis are for grains of all orientations side by side.", "While one sign of carrier conducts, the coefficient depends on how the relaxation time changes with energy, and not on its length. The second set of values has scattering in proportion to the density of states, which in doped crystals missed measurements by more, nearly always falling short, and sometimes had the wrong sign.", "Doping only moves the Fermi level in the static crystal's bands, which is crude at 10²¹ per cm³. Phonon drag and polarons are left out, and whether the crystal can be so doped or so heated isn't calculated.", "The remaining notes are on the crystal's structure and ground state.", "The gap in r²SCAN is typically 20 to 30% too narrow, by our tests."], "caution": "Some of these results are doubtful; see the notes after them.", "values": {"net_doping_per_cm3": [1e+18, 1e+19, 1e+20, 1e+21], "seebeck_coefficient_microvolt_per_K": {"300 K": [668, 471, 279, 115], "600 K": [762, 564, 367, 178], "900 K": [808, 610, 412, 218]}, "seebeck_coefficient_with_scattering_by_density_of_states_microvolt_per_K": {"300 K": [558, 363, 190, 68], "600 K": [691, 493, 299, 131], "900 K": [753, 555, 358, 173]}, "seebeck_coefficient_by_axis_microvolt_per_K": {"a": {"300 K": [672, 474, 283, 119], "600 K": [766, 568, 370, 181], "900 K": [810, 612, 414, 219]}, "c": {"300 K": [637, 440, 246, 70], "600 K": [719, 521, 324, 140], "900 K": [787, 589, 392, 209]}}, "conductivity_over_relaxation_time_1e18_per_ohm_m_s": {"300 K": [0.021, 0.21, 2.1, 20], "600 K": [0.019, 0.19, 1.9, 18], "900 K": [0.017, 0.17, 1.7, 16]}, "conductivity_over_relaxation_time_by_axis_1e18_per_ohm_m_s": {"a": {"300 K": [0.028, 0.28, 2.8, 28], "600 K": [0.026, 0.26, 2.6, 25], "900 K": [0.024, 0.24, 2.4, 23]}, "c": {"300 K": [0.007, 0.07, 0.67, 4.8], "600 K": [0.0046, 0.045, 0.44, 3.5], "900 K": [0.0034, 0.034, 0.34, 3.0]}}, "fermi_level_below_the_valence_band_top_eV": {"300 K": [-0.12, -0.06, 0.0, 0.1], "600 K": [-0.32, -0.2, -0.07, 0.07], "900 K": [-0.53, -0.35, -0.17, 0.02]}, "conductivity_mass_in_electron_masses": {"300 K": [1.3, 1.3, 1.3, 1.4], "600 K": [1.5, 1.5, 1.5, 1.6], "900 K": [1.7, 1.7, 1.7, 1.8]}, "seebeck_mass_in_electron_masses": {"300 K": [3.9, 3.9, 4.0, 4.3], "600 K": [4.0, 4.0, 4.0, 4.0], "900 K": [3.8, 3.8, 3.8, 3.7]}, "highest_power_factor_over_relaxation_time_1e10_W_per_m_K2_s": {"300 K": 27, "600 K": 57, "900 K": 77}, "doping_at_that_power_factor_per_cm3": {"300 K": 8e+20, "600 K": 1e+21, "900 K": 1e+21}, "seebeck_coefficient_at_that_power_factor_microvolt_per_K": {"300 K": 131, "600 K": 178, "900 K": 218}, "gap_of_these_bands_eV": 3.85}, "structure": {"origin_choice": 2, "cell": {"a": 4.011, "c": 6.495}, "sites": [["Na", "2c", 0.25, 0.25, 0.3509], ["Li", "2a", 0.75, 0.25, 0], ["S", "2c", 0.25, 0.25, 0.783]], "relaxed_in": "r²SCAN", "starting_structure": "a calculated one from the Materials Project"}, "ground_state": {"method": "r²SCAN", "program": "dft", "energy_above_hull_meV_per_atom": 0, "magnetic_order": "none"}, "notes_on_the_results": {"notes": ["The bands have a gap of 3.85 eV, against a gap of 3.88 eV without spin–orbit coupling.", "Within 0.3 eV of their top, the valence bands have maxima at Γ (one valley), at Γ (one valley, 0.05 eV lower) and at a point near k = (0.06, 0.06, 0) (one valley, 0.30 eV lower). Here k is in the reciprocal axes of the conventional cell. Valleys with a barrier of under 15 meV between them count as one.", "The highest power factor is sought among the dopings of 10¹⁷ to 10²¹ per cm³ that give the coefficient the carriers' own sign, and leave the Fermi level within 0.5 eV of the gap. At 600 and 900 K it is still rising at one of those limits."]}, "run_times": {"this_property": ["r²SCAN+SOC single point with band energies, 3 runs (6 atoms, 96 k-points): from 6 s (bands at 50 k-points) to 7 s (bands at 109 k-points) on 16 vCPUs (AMD EPYC), summing to 20 s.", "BoltzTraP2, band interpolation and Boltzmann transport (6 atoms, 7 bands, 247 irreducible k-points): 6 s on 4 vCPUs (AMD EPYC).", "BoltzTraP2, band interpolation and search for valleys (6 atoms, 7 bands, 247 irreducible k-points): 3 s on 4 vCPUs (AMD EPYC).", "Together these used 5.9 vCPU-minutes."]}}